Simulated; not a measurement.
{"material": "amorphous SiO₂/largely crystalline HfO₂ with an oxide layer of 50% Mo and 50% P", "family": "dipole layers between amorphous silica and largely crystalline hafnia", "design": {"dopant": "Mo", "codopant": "P", "share": 50}, "added_cations_1e14_per_cm2": {"Mo": 3.63, "P": 3.63}, "method": "Learned potentials made this structure. NEP89 quenched the two films, and PET-MAD relaxed them, and then, with every mass set to 25 u, melted the middle of the stack at 5000 K, held it at 3200 K for 4.5 ps, cooled it to 1400 K in 9 ps and then to 100 K, and relaxed it. r²SCAN at 500 eV (PAW, Γ point, dipole correction) then relaxed it for up to 12 steps, towards 0.12 eV/Å. Atoms tagged 0 stayed where the potentials put them, and those tagged 2 moved as one body. The undoped stacks' and crystalline oxides' values were calculated beforehand in the DFT code, with the same PAW files. A threshold shift is the vacuum step of a blank, which is the same stack with a layer of HfO₂, less this stack's. In trials with P alone, no chain of bonds joined the silica to the hafnia in 3 of 16 cells. The shift of such a cell is that of two separate faces with the oxide between them, and not of a bonded gate stack.", "check_against_measurements": "This method missed its check: for six elements, differences between mean shifts were 0.32 V off, where 0.25 was allowed and predicting no change gives 0.44. That supports a large change's direction, and not its size. The other quantities are unchecked. No measured shift was compared for Mo. No measured shift was compared for P.", "limits": "There is no silicon channel, gate metal or fixed charge, and the layer was put at the interface by hand. The potentials have no explicit long-range electrostatics. PET-MAD's energies favour large dipoles more than r²SCAN's do, so it probably exaggerates differences between layers. The slab's free faces can set its gap. The melt's height is fixed by an assumed volume for each oxide, which the added thickness mostly repeats.", "note": "This is one small glass. Its step scatters from glass to glass by 0.6 to 1.2 V, depending on the layer, so only the mean of many is a prediction. A state's shares are as the DFT code divides it among the atoms, and another division would give other shares.", "zero_of_the_shifts": "The blank only adds HfO₂ to HfO₂, which should shift nothing, yet its vacuum step lies 0.26 ± 0.05 V from that of the stack with no layer, for an unknown cause. So the zero of these shifts is unsure by about that much, and those from the blank were mostly more negative than the measured ones.", "threshold_shift_of_all_cells_V": {"mean": -0.335, "standard_error": 0.084, "cells": 124, "mean_from_the_stack_with_no_layer": -0.061}, "r2SCAN": {"vacuum_step_hafnia_less_silica_eV": 0.497, "slab_gap_eV": 2.22, "highest_filled_state_shares": {"Si": 0.0, "O": 0.96, "Hf": 0.04, "Mo": 0.0, "P": 0.0}, "lowest_empty_state_shares": {"Si": 0.0, "O": 0.41, "Hf": 0.08, "Mo": 0.51, "P": 0.0}, "threshold_shift_V": -2.35, "largest_force_left_eV_per_angstrom": 0.061, "dopants": {"Mo": {"effective_coordination_number": 4.15, "oxygen_bond_angstrom": 1.792, "share_of_its_oxygens_on_Si": 0.06, "share_of_its_oxygens_on_Hf": 0.78}, "P": {"effective_coordination_number": 3.97, "oxygen_bond_angstrom": 1.534, "share_of_its_oxygens_on_Si": 0.19, "share_of_its_oxygens_on_Hf": 0.81}}, "Si_O_Si_bridges": 46, "oxygens_on_one_Si": 4, "O_O_bonds": 0}, "structure_from_the_learned_potentials": {"cell_angstrom": [10.5, 10.5, 31.0], "elements": "Si Si Si O O O O O Si O O O O O O O O O Si O Si O O O Si O O O O O Si O Si O O Si Si O Si Si Si O O O Si O O O Si O O Si O Si Si O O O O O O O O Si O O O Si Si O Si Si Hf O O Hf Hf O Hf O O O O O O Hf O Hf O Hf Hf O O Hf Hf O O O O Hf O O Hf O O O O Hf Hf Hf O Hf O O O O O Hf O O O O O Hf O Hf Hf O Hf O O O Hf O Hf O O O O O Hf O O O O O O O O O O O Mo O O O O P Mo Mo O Mo O P P O O O O O P O O O", "tags": "101000110010010110110100101010110101100011110110011011010001100101011000122122212221121222221212122211121121112211112121112121221111222221211121111111111111111111111111111111", "positions_angstrom": [[4.622, 7.052, 11.159], [5.356, 6.507, 6.097], [5.505, 1.669, 9.456], [4.18, 5.397, 5.936], [1.628, 4.806, 5.864], [1.114, 8.47, 8.031], [4.687, 2.505, 10.607], [4.618, 3.642, 13.072], [8.049, 5.33, 6.309], [6.78, 2.412, 8.762], [0.164, 1.383, 12.691], [6.089, 2.103, 6.245], [2.906, 4.525, 8.16], [2.867, 1.894, 12.588], [0.042, 10.028, 6.232], [8.785, 3.104, 11.788], [5.52, 6.951, 12.541], [6.75, 5.894, 5.504], [3.036, 5.574, 9.427], [6.434, 9.194, 12.282], [1.043, 8.726, 6.439], [5.481, 7.872, 10.047], [2.514, 9.02, 5.88], [9.442, 9.755, 8.565], [0.403, 1.741, 9.711], [4.476, 9.098, 7.783], [3.34, 7.992, 11.452], [7.927, 3.803, 6.817], [1.978, 9.92, 12.586], [8.487, 1.21, 7.014], [9.732, 4.132, 10.96], [1.67, 1.115, 10.5], [0.017, 8.71, 9.189], [10.472, 4.98, 12.118], [3.513, 2.834, 6.223], [1.647, 0.94, 12.134], [9.243, 1.548, 11.89], [0.571, 7.324, 5.778], [4.574, 1.642, 6.596], [4.758, 7.742, 8.617], [4.392, 2.292, 12.209], [9.562, 1.085, 10.372], [6.177, 0.424, 10.306], [5.412, 1.127, 12.704], [0.358, 5.767, 6.217], [0.33, 3.314, 10.066], [0.914, 9.022, 10.485], [5.62, 6.753, 7.68], [9.351, 6.058, 8.743], [1.782, 5.618, 10.454], [8.904, 5.002, 9.884], [4.083, 9.208, 6.202], [4.288, 5.567, 10.555], [1.371, 5.759, 12.045], [9.804, 0.37, 7.436], [9.656, 7.404, 9.558], [4.896, 7.964, 5.478], [0.142, 5.61, 7.838], [4.504, 1.344, 8.201], [7.994, 0.681, 12.402], [2.481, 5.165, 13.065], [0.369, 1.413, 8.141], [4.37, 0.25, 5.778], [3.531, 4.39, 14.016], [9.456, 5.36, 5.482], [1.117, 7.306, 12.447], [3.315, 7.041, 8.783], [1.836, 8.56, 11.735], [6.516, 0.284, 11.888], [8.207, 6.273, 7.629], [3.06, 4.377, 6.537], [7.349, 2.369, 7.226], [2.727, 7.531, 20.138], [9.874, 5.198, 25.466], [6.378, 8.005, 25.521], [0.431, 9.776, 18.38], [1.128, 9.156, 25.09], [9.876, 10.448, 25.467], [8.125, 3.905, 25.095], [5.442, 6.705, 16.762], [1.126, 7.686, 23.7], [1.124, 5.162, 23.508], [2.875, 5.198, 25.462], [2.121, 8.302, 17.946], [1.11, 3.491, 19.748], [2.876, 1.322, 23.992], [0.697, 5.725, 16.733], [8.128, 9.155, 25.095], [6.373, 2.755, 25.522], [6.375, 1.319, 23.997], [1.125, 3.906, 25.09], [8.124, 2.434, 23.708], [7.956, 1.901, 20.529], [2.877, 6.572, 23.992], [8.139, 5.42, 21.317], [4.634, 10.411, 23.509], [7.806, 4.745, 19.432], [2.877, 8.008, 25.517], [4.631, 5.162, 23.51], [4.626, 3.906, 25.092], [2.892, 2.8, 18.009], [6.526, 2.404, 18.561], [1.246, 10.251, 21.46], [8.127, 7.685, 23.706], [9.744, 7.153, 14.826], [3.918, 9.252, 19.254], [8.125, 5.159, 23.512], [1.712, 4.514, 17.998], [7.56, 3.898, 17.701], [5.874, 8.438, 16.088], [4.628, 7.686, 23.704], [9.874, 1.32, 23.994], [2.996, 9.019, 21.6], [9.857, 8.274, 17.443], [9.748, 3.886, 21.454], [6.381, 6.318, 21.871], [8.125, 10.41, 23.512], [2.998, 2.476, 20.106], [6.375, 5.196, 25.469], [10.144, 0.979, 21.893], [2.831, 3.877, 21.553], [9.326, 2.764, 18.43], [1.124, 10.411, 23.508], [9.927, 2.245, 20.38], [9.879, 8.007, 25.518], [4.605, 10.248, 21.308], [4.63, 9.156, 25.092], [1.124, 2.435, 23.701], [1.049, 4.998, 21.375], [2.723, 6.373, 21.857], [4.674, 3.66, 19.952], [9.923, 6.338, 21.828], [6.377, 6.569, 23.996], [4.626, 2.436, 23.702], [9.875, 6.571, 23.994], [6.376, 10.446, 25.471], [2.877, 10.448, 25.46], [0.852, 8.802, 20.127], [2.874, 2.758, 25.516], [8.328, 5.719, 16.812], [4.645, 5.194, 21.345], [2.863, 1.076, 21.72], [9.876, 2.757, 25.519], [9.014, 9.999, 19.405], [8.163, 7.321, 19.894], [1.52, 5.928, 19.53], [4.409, 1.328, 15.984], [6.995, 8.916, 17.67], [6.469, 3.83, 21.533], [7.032, 7.881, 14.404], [4.652, 1.194, 19.876], [0.997, 0.896, 19.732], [7.641, 8.876, 19.395], [5.984, 1.198, 21.864], [10.091, 0.756, 17.116], [2.834, 3.463, 15.128], [3.454, 5.337, 17.288], [4.729, 5.37, 16.479], [2.833, 1.882, 16.204], [6.244, 2.398, 20.386], [4.387, 6.531, 19.909], [9.753, 6.741, 16.452], [1.846, 0.886, 15.256], [3.228, 9.386, 17.888], [9.845, 2.259, 17.033], [4.382, 5.467, 14.946], [5.728, 4.273, 16.74], [4.84, 8.78, 14.229], [4.188, 9.231, 16.736], [8.674, 2.763, 16.187], [5.956, 8.21, 13.367], [2.395, 0.166, 17.7], [6.37, 9.332, 20.531], [0.662, 3.02, 16.792]]}, "structure_after_r2SCAN": {"cell_angstrom": [10.5, 10.5, 31.0], "elements": "Si Si Si O O O O O Si O O O O O O O O O Si O Si O O O Si O O O O O Si O Si O O Si Si O Si Si Si O O O Si O O O Si O O Si O Si Si O O O O O O O O Si O O O Si Si O Si Si Hf O O Hf Hf O Hf O O O O O O Hf O Hf O Hf Hf O O Hf Hf O O O O Hf O O Hf O O O O Hf Hf Hf O Hf O O O O O Hf O O O O O Hf O Hf Hf O Hf O O O Hf O Hf O O O O O Hf O O O O O O O O O O O Mo O O O O P Mo Mo O Mo O P P O O O O O P O O O", "tags": "101000110010010110110100101010110101100011110110011011010001100101011000122122212221121222221212122211121121112211112121112121221111222221211121111111111111111111111111111111", "positions_angstrom": [[4.559, 7.053, 11.166], [5.356, 6.507, 6.097], [5.491, 1.689, 9.466], [4.18, 5.397, 5.936], [1.628, 4.806, 5.864], [1.114, 8.47, 8.031], [4.672, 2.542, 10.603], [4.523, 3.69, 13.089], [8.049, 5.33, 6.309], [6.78, 2.412, 8.762], [0.118, 1.403, 12.66], [6.089, 2.103, 6.245], [2.906, 4.525, 8.16], [2.841, 1.901, 12.564], [0.042, 10.028, 6.232], [8.709, 3.085, 11.752], [5.432, 6.972, 12.555], [6.75, 5.894, 5.504], [2.994, 5.584, 9.423], [6.315, 9.229, 12.324], [1.043, 8.726, 6.439], [5.45, 7.855, 10.06], [2.514, 9.02, 5.88], [9.442, 9.755, 8.565], [0.374, 1.741, 9.715], [4.476, 9.098, 7.783], [3.285, 8.012, 11.43], [7.927, 3.803, 6.817], [1.928, 9.933, 12.595], [8.487, 1.21, 7.014], [9.647, 4.121, 10.932], [1.637, 1.122, 10.503], [0.017, 8.71, 9.189], [10.351, 5.029, 12.056], [3.513, 2.834, 6.223], [1.609, 0.953, 12.143], [9.192, 1.537, 11.872], [0.571, 7.324, 5.778], [4.574, 1.642, 6.596], [4.758, 7.742, 8.617], [4.359, 2.342, 12.212], [9.525, 1.082, 10.352], [6.13, 0.435, 10.32], [5.401, 1.203, 12.715], [0.358, 5.767, 6.217], [0.277, 3.313, 10.068], [0.892, 9.054, 10.48], [5.62, 6.753, 7.68], [9.351, 6.058, 8.743], [1.689, 5.666, 10.379], [8.845, 4.981, 9.832], [4.083, 9.208, 6.202], [4.213, 5.566, 10.572], [1.257, 5.79, 11.97], [9.804, 0.37, 7.436], [9.664, 7.397, 9.558], [4.896, 7.964, 5.478], [0.142, 5.61, 7.838], [4.504, 1.344, 8.201], [7.961, 0.65, 12.385], [2.36, 5.13, 12.929], [0.369, 1.413, 8.141], [4.37, 0.25, 5.778], [3.352, 4.405, 13.967], [9.456, 5.36, 5.482], [1.043, 7.327, 12.418], [3.315, 7.041, 8.783], [1.791, 8.581, 11.74], [6.46, 0.301, 11.908], [8.207, 6.273, 7.629], [3.06, 4.377, 6.537], [7.349, 2.369, 7.226], [2.299, 7.532, 20.031], [9.417, 5.19, 25.345], [5.92, 7.997, 25.4], [0.03, 9.814, 18.247], [0.671, 9.148, 24.969], [9.419, 10.44, 25.346], [7.668, 3.897, 24.974], [4.983, 6.8, 16.79], [0.669, 7.678, 23.579], [0.667, 5.154, 23.387], [2.418, 5.19, 25.34], [1.699, 8.361, 17.768], [0.652, 3.495, 19.627], [2.419, 1.314, 23.87], [0.198, 5.734, 16.677], [7.671, 9.147, 24.973], [5.916, 2.747, 25.401], [5.918, 1.311, 23.876], [0.668, 3.898, 24.968], [7.666, 2.426, 23.587], [7.486, 1.869, 20.373], [2.42, 6.564, 23.87], [7.703, 5.435, 21.188], [4.177, 10.403, 23.388], [7.491, 4.846, 19.243], [2.42, 8.0, 25.396], [4.174, 5.154, 23.389], [4.169, 3.898, 24.971], [2.474, 2.838, 17.885], [6.092, 2.496, 18.413], [0.801, 10.248, 21.346], [7.67, 7.677, 23.584], [9.457, 7.178, 14.655], [3.516, 9.232, 19.125], [7.668, 5.151, 23.39], [1.258, 4.54, 17.912], [7.178, 3.965, 17.566], [5.496, 8.501, 16.098], [4.172, 7.678, 23.582], [9.417, 1.312, 23.873], [2.555, 9.027, 21.474], [9.422, 8.337, 17.264], [9.278, 3.88, 21.315], [5.933, 6.317, 21.737], [7.668, 10.402, 23.391], [2.527, 2.47, 20.003], [5.918, 5.188, 25.348], [9.7, 0.979, 21.765], [2.355, 3.865, 21.443], [8.908, 2.78, 18.286], [0.667, 10.403, 23.386], [9.439, 2.232, 20.261], [9.422, 7.999, 25.396], [4.159, 10.273, 21.207], [4.173, 9.148, 24.971], [0.667, 2.427, 23.579], [0.586, 4.995, 21.261], [2.272, 6.376, 21.728], [4.192, 3.653, 19.848], [9.483, 6.338, 21.7], [5.92, 6.561, 23.874], [4.17, 2.428, 23.581], [9.418, 6.563, 23.872], [5.919, 10.438, 25.349], [2.42, 10.44, 25.339], [0.435, 8.816, 19.971], [2.417, 2.75, 25.394], [7.847, 5.827, 16.589], [4.206, 5.189, 21.228], [2.414, 1.071, 21.601], [9.419, 2.749, 25.398], [8.648, 10.069, 19.31], [7.774, 7.403, 19.824], [1.081, 5.941, 19.416], [4.092, 1.34, 15.934], [6.59, 9.018, 17.642], [6.061, 3.859, 21.322], [6.782, 7.947, 14.496], [4.204, 1.192, 19.724], [0.565, 0.907, 19.611], [7.254, 8.964, 19.357], [5.505, 1.242, 21.742], [9.682, 0.787, 16.958], [2.586, 3.469, 15.017], [2.984, 5.386, 17.163], [4.309, 5.459, 16.451], [2.519, 1.908, 16.128], [5.774, 2.4, 20.225], [3.942, 6.515, 19.779], [9.321, 6.799, 16.288], [1.539, 0.911, 15.167], [2.824, 9.42, 17.772], [9.441, 2.292, 16.888], [4.06, 5.566, 14.895], [5.299, 4.363, 16.716], [4.587, 8.816, 14.142], [3.781, 9.296, 16.609], [8.288, 2.81, 16.029], [5.776, 8.253, 13.393], [2.038, 0.233, 17.621], [5.974, 9.41, 20.479], [0.264, 3.043, 16.66]]}, "run_times": ["melt and quench of 2 cells with the learned potential PET-MAD, 64 runs (174 atoms): 2,265 to 5,448 s each on 4 vCPUs (AMD EPYC, Intel Xeon).", "r²SCAN relaxation, 127 runs (174 atoms): 117 to 1,138 s each on 16 vCPUs (AMD EPYC, Intel Xeon).", "HSE06 single point, 4 runs (174 atoms): 547 to 857 s each on 16 vCPUs (AMD EPYC)."]}